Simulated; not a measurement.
{"formula": "Na3SbSe3", "space_group": "P2_13", "property": "vacancy", "of": {"defect": "Se vacancy", "charge": 0}, "method": {"name": "r²SCAN+rVV10 supercell, relaxed in a fixed cell", "program": "dft", "known_error": "In 25 pure metals the vacancy's energy was 0.3 eV from the measured one on average and up to 1.1 eV off, and five vacancies other than O's in compounds with a gap were 0.2 to 1.1 eV too low; no alloy or metallic compound was checked, and of magnetic compounds only two oxides, whose O vacancies were 0.3 and 0.9 eV too high."}, "notes": ["It is in a supercell of 84 atoms that repeats every 12.6 Å.", "In the compound the chemical potential of Se is at most its element's, and wherever it is lower, the vacancy costs less by as much.", "Only the neutral defect was calculated, though in a crystal with a gap a charged one may cost less.", "The values leave out spin–orbit coupling.", "The remaining notes are on the crystal's structure and ground state.", "The gap in r²SCAN+rVV10 is typically 20 to 30% too narrow, by our tests."], "structure": {"cell": {"a": 8.923}, "sites": [["Na", "4a", 0.0822, 0.0822, 0.0822], ["Na", "4a", 0.3137, 0.3137, 0.3137], ["Na", "4a", 0.8231, 0.8231, 0.8231], ["Sb", "4a", 0.5364, 0.5364, 0.5364], ["Se", "12b", 0.0015, 0.7396, 0.1138]], "relaxed_in": "r²SCAN+rVV10", "starting_structure": "a calculated one from the Materials Project"}, "values": {"formation_energy_with_its_atom_put_in_its_element_eV": 2.28, "the_same_with_no_atom_moved_eV": 2.61, "element_as": "trigonal Se (space group P3_121)", "change_of_net_moment_muB": 0.0}, "ground_state": {"method": "r²SCAN+rVV10", "program": "dft", "energy_above_hull_meV_per_atom": 0, "magnetic_order": "none"}, "notes_on_the_results": {"notes": ["Relaxing moves the nearest atoms: 1 Sb by 0.49 Å inwards; 2 Na by 0.08 Å outwards.", "The crystal's gap in r²SCAN+rVV10 is 2.33 eV, and the vacancy leaves 2.0 electrons in it, about 1.2 eV above the valence band.", "A learned potential (PET-OMat) gave DFT its first guess, and found no other low minimum by pushing the atoms around this vacancy. From the undistorted crystal, DFT reached the same energy."]}, "run_times": {"this_property": ["The learned potential PET-OMat, relaxations of a supercell with a vacancy (83 atoms, 1 defect position): 52 s on 16 vCPUs (AMD EPYC).", "r²SCAN+rVV10 relaxation in a fixed cell, 3 runs (3 k-points): from 38 s (84 atoms, 5 steps) to 67 s (83 atoms, 8 steps) on 16 vCPUs (AMD EPYC), summing to 2.5 min.", "r²SCAN+rVV10 single point, 6 runs (83 atoms): from 22 s (3 k-points) to 58 s (9 k-points) on 16 vCPUs (AMD EPYC), summing to 4.3 min.", "r²SCAN+rVV10 single point (28 atoms, 9 k-points): 24 s on 4 vCPUs (AMD EPYC).", "Together these used 2.1 vCPU-hours.", "Its runs, timed or not, include those on the perfect crystal, but not any shared ones behind its element's energy."]}}